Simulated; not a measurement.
{"formula": "Th2Cu4GaSi3", "space_group": "P-4m2", "property": "electric field gradients and quadrupole couplings", "method": {"name": "r²SCAN", "program": "dft", "known_error": "In our tests on 74 crystals, 83 quadrupole couplings of various elements lay typically 10% from the measured ones, and within 25% four times in five, though small ones can be far off."}, "notes": ["The gradients are for atoms at rest. Vzz is the tensor's principal value of largest size. A coupling is the size of eQVzz/h, for the isotope's tabulated quadrupole moment Q (Stone, IAEA, INDC(NDS)-0833, 2021). A site's number counts its element's sites in the structure's order.", "Spin–orbit coupling is left out, which can move the gradients at and beside Th. In our tests it moved some heavy elements' by next to nothing, and Bi's in Bi₂Se₃ by over half.", "We haven't compared a gradient at Th with measurement, so the known error doesn't cover it."], "caution": "Some of these results are doubtful; see the notes after them.", "values": {"sites": {"Th": {"Vzz_1e21_V_per_m2": 14.1, "asymmetry": 0.42, "isotope": "229Th", "quadrupole_coupling_size_MHz": 1058, "highest_NQR_line_MHz": 307}, "Cu1": {"Vzz_1e21_V_per_m2": -1.72, "asymmetry": 0.0, "Vzz_axis": "along c", "isotope": "63Cu", "quadrupole_coupling_size_MHz": 9.15, "highest_NQR_line_MHz": 4.58}, "Cu2": {"Vzz_1e21_V_per_m2": -1.94, "asymmetry": 0.0, "Vzz_axis": "along c", "isotope": "63Cu", "quadrupole_coupling_size_MHz": 10.3, "highest_NQR_line_MHz": 5.17}, "Cu3": {"Vzz_1e21_V_per_m2": 0.63, "asymmetry": 0.63, "Vzz_axis": "at right angles to c", "isotope": "63Cu", "quadrupole_coupling_size_MHz": 3.35, "highest_NQR_line_MHz": 1.78}, "Ga": {"Vzz_1e21_V_per_m2": -9.99, "asymmetry": 0.0, "isotope": "69Ga", "quadrupole_coupling_size_MHz": 41.3, "highest_NQR_line_MHz": 20.6}, "Si1": {"Vzz_1e21_V_per_m2": -4.15, "asymmetry": 0.0}, "Si2": {"Vzz_1e21_V_per_m2": 0.92, "asymmetry": 0.0}}}, "structure": {"cell": {"a": 4.123, "c": 9.867}, "sites": [["Th", "2g", 0, 0.5, 0.244], ["Cu", "1a", 0, 0, 0], ["Cu", "1b", 0.5, 0.5, 0], ["Cu", "2g", 0, 0.5, 0.6328], ["Ga", "1c", 0.5, 0.5, 0.5], ["Si", "1d", 0, 0, 0.5], ["Si", "2g", 0, 0.5, 0.8721]], "relaxed_in": "r²SCAN", "starting_structure": "a calculated one from the Alexandria database"}, "ground_state": {"method": "r²SCAN", "program": "dft", "energy_above_hull_meV_per_atom": 0, "magnetic_order": "none"}, "notes_on_the_results": {"notes": ["By Löwdin's projections, Cu1's d orbitals hold 9.66 electrons, and dxy + dx²−y² − (dxz + dyz)/2 − dz² is +0.03, with z along the axis of Vzz; Cu2's d orbitals hold 9.66 electrons, and dxy + dx²−y² − (dxz + dyz)/2 − dz² is +0.03, with z along the axis of Vzz; Cu3's d orbitals hold 9.65 electrons, and dxy + dx²−y² − (dxz + dyz)/2 − dz² is +0.01, with z along the axis of Vzz. These counts move charge from anions to cations, so they compare only between sites with like neighbours, and to about 0.03 electron. A positive imbalance makes Vzz more positive, but uneven p orbitals, which aren't counted, often outweigh it.", "At Th, Ga, Si1 and Si2, a coarser mesh of k-points may change the gradient by up to a quarter, or by 0.04 × 10²¹ V/m² where it is small."]}, "run_times": {"this_property": ["r²SCAN single point with electric field gradients (10 atoms, 2,352 k-points): 44 s on 16 vCPUs (Intel Xeon).", "r²SCAN single point with electric field gradients (10 atoms, 1,152 k-points): 66 s on 4 vCPUs (Intel Xeon).", "r²SCAN single point (10 atoms, 576 k-points): 45 s on 4 vCPUs (Intel Xeon).", "Together these used 19 vCPU-minutes."]}}